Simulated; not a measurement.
{"formula": "Sc4FeRu3", "space_group": "I4/mmm", "property": "magnetic ground state among collinear orders", "method": {"name": "r²SCAN", "program": "dft", "known_error": "On metals of V to Ni other than oxides and halides in our tests, it told rightly whether a magnet has a net moment or is an antiferromagnet in 82 of 96, made strong magnets' net moments 14% too large on average, and gave moments to 13 of 22 that have no magnetic order. Its competing phases and elements may have used any of our builds. Put on one zero, their energies agreed within 0.13 meV per atom in nine of ten, but about one magnetic run in fifty ended in another state."}, "notes": ["The moments are spins alone, and a site's is that within a sphere whose radius is about 0.4 of its atom's shortest bond.", "A label such as Ru2 counts that element's sites, in the structure's order.", "r²SCAN puts the magnetic metals Cr, Fe and Co too low in energy beside many of their compounds, so one that has been made can seem unstable, most of all where that element is among its competing phases.", "Plain r²SCAN's moments in the antiferromagnetic metals that we tested were about right where the measured ones are large, but 1 to 2 μB too high where those are about 2 μB or less. Plain r²SCAN also gives moments, small or large, to many metals that have no magnetic order."], "caution": "Some of these results are doubtful; see the notes after them.", "values": {"magnetic_order": "antiferromagnetic", "kind_of_order_is_decided_in_this_method": true, "net_moment_μB_per_formula_unit": 0.0, "site_moments_μB": {"Sc": [0.06, -0.06, 0.03, -0.03], "Fe": [2.74, -2.74], "Ru2": [0.09, -0.09]}, "list_of_orders_from_another_structure_or_filling": [{"order": "the ground state's order (spins opposed in half of the Fe–Fe pairs at 4.59 Å and half at 7.06 Å)", "energy_meV_per_magnetic_atom": -32}, {"order": "parallel spins", "energy_meV_per_magnetic_atom": 0}, {"order": "spins opposed in none of the Fe–Fe pairs at 4.59 Å and all at 7.06 Å", "energy_meV_per_magnetic_atom": 5.4}, {"order": "spins opposed in all of the Fe–Fe pairs at 4.59 Å and half at 7.06 Å", "energy_meV_per_magnetic_atom": 7.0}]}, "structure": {"cell": {"a": 4.537, "c": 12.851}, "sites": [["Sc", "8g", 0, 0.5, 0.1284], ["Fe", "2a", 0, 0, 0], ["Ru", "2b", 0, 0, 0.5], ["Ru", "4e", 0, 0, 0.2473]], "relaxed_in": "r²SCAN", "starting_structure": "a calculated one from the Alexandria database"}, "ground_state": {"method": "r²SCAN", "program": "dft", "energy_above_hull_meV_per_atom": 61}, "notes_on_the_results": {"notes": ["By their coarse meshes of k-points, the list's energies can be several meV off.", "The runs in the list of orders had another structure, spin state or filling of the orbitals than the ground state, so their energies don't measure the coupling of its spins.", "Spins are opposed in half of the Fe–Fe pairs at 4.54 Å and in all at 6.42 Å. The spins form alternating (101) layers, 4.3 Å apart.", "This is the lowest state found from five collinear starts. The list's distances and energies, per Fe, are from rougher runs with fewer k-points, on the structure to which parallel spins first relaxed. With the two compared states relaxed and with the full k-points, this state lies 22 meV per Fe below parallel spins. The list leaves out the state without moments, which lies at +834.", "Parallel spins gain 34 meV per Fe by a distortion that changes the crystal's symmetry, to which an opposed order led, and the comparison allows for that.", "In its magnetic order, a distortion strains the crystal by up to 0.8% and shifts atoms by up to 0.02 Å, which is averaged out in the structure that is given."]}}